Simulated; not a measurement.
{"formula": "Rh2IrAl", "space_group": "I4/mmm", "property": "optical response and colour of a metal", "method": {"name": "r²SCAN", "program": "dft", "known_error": "In our tests on 21 metals, its reflectance near 633 nm missed the measured one by 4 percentage points in the median, but by 19 to 28 in copper, TiN and AuAl₂, and in an earlier test by 38 in VN."}, "notes": ["The spectrum is that of independent particles, without local fields or spin–orbit coupling. The free electrons' damping isn't calculated, but taken as 0.1 eV. The transitions between bands are smeared by 0.1 eV, and their lifetimes, which would smooth peaks and dips, are left out.", "A reflectance is a flat surface's at normal incidence, and the colour is that of its mirror reflection in daylight. They and ε are means over polarisations. The film is free-standing and has that mean ε, and the sunlight is AM1.5G. The sphere is far smaller than the wavelength, and a value for a range is a mean over photon energy. The dip is the lowest clear local minimum from 390 to 750 nm, and its place is only rough.", "The lowest plasmon is taken as the first energy at which ε₁ rises through zero with an ε₂ under 2, or under 5 if that zero is sharp. The strongest peak of energy loss can lie far higher. Over 8 eV ε₁ often grazes zero, so the plasmon can be many eV wide, and another zero could have counted. Its energy hasn't been tested against measurement."], "structure": {"cell": {"a": 3.82, "c": 7.543}, "sites": [["Rh", "4d", 0, 0.5, 0.25], ["Ir", "2a", 0, 0, 0], ["Al", "2b", 0, 0, 0.5]], "relaxed_in": "r²SCAN", "starting_structure": "a calculated one from the Alexandria database"}, "values": {"unscreened_plasma_energy_of_free_electrons_eV": 3.44, "polarisation_of_plasmon_and_onset": "none, as they are those of the mean ε", "lowest_plasmon_eV": 22.59, "interband_onset_eV": null, "reflectance_percent": {"450 nm": 60, "550 nm": 64, "633 nm": 65, "650 nm": 65}, "permittivity_at_633_nm": {"ε1": -1.7, "ε2": 37}, "dip_in_reflectance": {"wavelength_nm": 460, "reflectance_percent": 59}, "interband_ε2": {"0.5 eV": 63, "0.75 eV": 62, "1 eV": 50, "1.25 eV": 47, "1.5 eV": 41, "2 eV": 36, "3 eV": 23, "5 eV": 6.3}, "plasmonic_quality_−ε1/ε2_at_633_nm": 0.04, "colour_CIELAB": {"L*": 84, "a*": 0, "b*": 3, "C*": 3}, "sunlight_absorbed_by_an_opaque_piece_percent": 36, "daylight_through_a_10_nm_film_percent": 12, "width_of_hyperbolic_range_eV": 0.0, "absorption_of_a_small_sphere_in_water_um2_per_um3": {"400 to 700 nm": 9.3, "700 to 1350 nm": 2.9}, "mean_interband_ε2_from_800_to_2500_nm": 52}, "ground_state": {"method": "r²SCAN", "program": "dft", "energy_above_hull_meV_per_atom": 90, "magnetic_order": "none"}, "notes_on_the_results": {"notes": ["The mean ε₁ first rises through zero at 0.49 eV, but with an ε₂ of 73 that is too damped to count as a plasmon. The lowest zero that is sharp, or has little loss, is the plasmon at 22.59 eV.", "The mean ε₂ of the transitions between bands is already over 1 at 0.3 eV, the lowest energy that is looked at, so no onset is given. A clear window, in which it stays under 1 just above the plasmon, is looked for only where the plasmon lies under 5 eV.", "At 633 nm, by axis, ε is −9.5 + 37i across c and 14 + 37i along c. Depending on the polarisation, it reflects 68% across c and 59% along c, a contrast of 8 points by the unrounded values.", "The absorption of a small sphere of it in water has no strong, clear peak between 0.5 and 5 eV, but rises to 85 μm² per μm³ by 5 eV. The sphere's plasmon needs ε₁ near −3.5 and a small ε₂.", "From 1.72 eV to 2.28 eV, ε₁ is negative for one polarisation and positive for another, and that is the widest of several such stretches. But to count as hyperbolic it has to be larger in size than ε₂ in both, and no such range is 0.05 eV wide. Within that stretch it comes nearest at 2.09 eV, where ε is −9.9 + 32i across c and 12 + 40i along c."]}, "run_times": {"this_property": ["r²SCAN single point with independent-particle optics (4 atoms, 1,024 k-points, 61 bands, k·p interpolation between the k-points): 68 s on 4 vCPUs (Intel Xeon)."]}}